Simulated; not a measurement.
{"formula": "Cr2O3", "space_group": "R-3c", "property": "the optical frequencies, with the atoms that move in each", "method": {"name": "lattice dynamics at Γ, starting from the crystal as relaxed in BEEF-vdW", "program": "VASP 6.6.1", "run_in": "BEEF-vdW", "as_run": ["VASP calculated the vibrations at Γ from displacements in BEEF-vdW, for the relaxed crystal, in its magnetic order."], "in_general": "The harmonic frequencies at the zone centre of the primitive cell are calculated in the ground state's own method and magnetic order, for a metal or an insulator. They leave out the longitudinal shift, anharmonicity and the rest of the zone, so they can't show that a crystal is stable. Against 15 or more crystals' measurements, r²SCAN's and HSE06's highest frequency was typically 2 or 3% off, more if soft. Our DFT code gives the force constants, or VASP the forces on displaced atoms, from which our own scripts take them. The scripts impose the crystal's symmetry and the acoustic sum rule, and find the modes."}, "notes": ["VASP calculated the vibrations at Γ from displacements in BEEF-vdW, for the relaxed crystal, in its magnetic order."], "structure": {"cell": {"a": 4.993, "c": 13.812}, "sites": [["Cr", "12c", 0, 0, 0.1534], ["O", "18e", 0.3084, 0, 0.25]], "relaxed_in": "BEEF-vdW", "starting_structure": "a measured one from the Crystallography Open Database"}, "values": {"lowest_optical_vibration_at_Γ_in_cm⁻¹": 237, "highest_vibration_at_Γ_without_the_longitudinal_shift_in_cm⁻¹": 606}, "notes_on_the_results": {"notes": ["Optical vibrations at Γ in cm⁻¹, each with the element that has the largest share of its kinetic energy: 237 (97% Cr), 255 (93% Cr), 261 (×2, 91% Cr), 281 (×2, 97% Cr), 323 (×2, 54% Cr), 362 (×2, 51% O), 379 (83% O), 387 (99% Cr), 417 (×2, 97% O), 439 (98% O), 473 (×2, 100% O), 479 (86% O), 481 (×2, 79% O), 489 (93% O), 555 (×2, 95% O), 559 (99% O), 571 (×2, 91% O), 606 (100% O). In a polar crystal these are the transverse frequencies.", "Each element's frequency in cm⁻¹, if one of its atoms moved in every primitive cell, all in step, with the other atoms held, as a root mean square over sites and directions: Cr 299 and O 470. The root mean square of all the frequencies at Γ, with the three acoustic ones as zero, is 410 cm⁻¹."]}, "run_times": {"this_calculation": ["VASP, BEEF-vdW forces in one displaced cell for Γ phonons, 5 runs (10 atoms, 196 k-points, spin-polarised): 5.5 to 7.9 min each on 16 vCPUs, summing to 35 min."]}}